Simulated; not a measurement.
{"step": "Rh(MeCp)(chd)* → Rh(cyclo[C(CH2)CHCHCHCH])(chd)* + H*", "covered_by": "NH*, 9 in the cell, or 5.7 a nm²", "abbreviations": {"MeCp": "methylcyclopentadienyl, C6H7", "chd": "1,3-cyclohexadiene, C6H8"}, "face": "Rh(111)", "about": "Part of a network of reactions for the thermal atomic layer deposition of Rh on itself. The slab was cut from the crystal at rev-vdW-DF2's lattice (a = 3.811 Å), and is 6.6 Å thick, with its lowest 50% of atoms held. In rev-vdW-DF2's tests of this slab with Cl, CO and an adatom, a finer k-mesh than the energies' moved an energy of adsorption by up to 0.01 eV (0.6%), a wider cell (where the site was the same) by 0.04 eV (2.1%), and more held layers by 0.06 eV (3.0%), where the percentages are of those energies' mean size. The clean slab has no moment in rev-vdW-DF2, but r²SCAN+rVV10 has a magnetic state that is 3 meV an atom lower, which isn't used.", "method": "Plane-wave PAW DFT in our DFT code. rev-vdW-DF2 made the structures and vibrations, from starts that learned potentials proposed, and r²SCAN+rVV10, optB88-vdW and RPBE are single points on those structures. optB88-vdW is close kin to rev-vdW-DF2, so their agreement shows little. RPBE has no dispersion, so it binds large fragments too weakly, to the slab and to each other. A star marks what is adsorbed. Energies are electronic, with no zero-point energy unless they say so. PET-MAD ran with D3 dispersion. The slab is Rh100, with its lowest 50 atoms held, in a cell of 1.57 nm² by 27.5 Å, with a dipole correction. Its k-mesh is 2×2 shifted for structures and 3×3 for energies, which are extrapolated from a Gaussian smearing of 0.2 eV. Each energy had a search for lower electronic states. rev-vdW-DF2's also tested for a magnet, and the other methods have spin only where it found one. In a bond or a structure the slab's atoms are marked (s) and the layer's (l), and z is from the slab's highest atom under the layer alone. Atoms count as bonded within 1.22 times the sum of their covalent radii plus 0.1 Å, and hollows of different stacking aren't told apart. Wavenumbers are with the slab held still, so by the reduced mass the stretch of a bond to one of its atoms is too low, by up to about half where that atom is much the lighter. The layer is held still too, so the stretch of a heavy atom's bond to one of its light atoms can be several times too low. The layer's copies are spectators, and whatever the equation names is added to them. Every structure has that same count, which stay whole on the slab but are arranged anew, and its energy is taken against the layer alone, as its own search arranged it, which needn't be the lowest way. What is added can squeeze the spectators into the rest of a small cell, which can cost more than on a wide face at this coverage. Only a metal atom that is added, bare or in a complex, may bond to spectators, and not if one of its ligands is their like. Any other bond to one counts as another species, and so as another step. Whether such a layer would form, or last at a process's temperature, isn't tested here. Each reactant and product is at its lowest found, in a cell of its own with the whole layer. But Rh(MeCp)(chd)* was sought by landing the free molecule, so a lower form may lie behind a barrier. A path may pass through such a form, and the values still count from the given one.", "the_layer_alone_in_rev-vdW-DF2": {"copies_by_their_bonds": {"N to 3 Rh": 9}}, "search": "The learned potential PET-MAD began 18 scans and 40 guesses with the bonds half made, tried tops in 64 further arrangements of the spectators, and refined the lowest. Another search began from a low pose of Rh(MeCp)(chd)* that DFT had relaxed. DFT tried only the lowest few paths, and a lower one may exist. Moves between sites, of the spectators too, are taken to be faster than the step.", "known_errors": ["Against 15 barriers of small molecules on Ru, Rh, Ir and NiAl, derived from measurements (three are those of functionals that match molecular beams, one of them RPBE), the mean absolute error was 0.41 eV (46% of the mean size) in rev-vdW-DF2, 0.50 (55%) in r²SCAN+rVV10, 0.35 (39%) in optB88-vdW and 0.16 (18%) in RPBE. On average rev-vdW-DF2 put the 7 from the gas 0.56 eV (77%) too low, the 5 splittings on the surface 0.29 eV (31%) too low and the 3 recombinations 0.28 eV (22%) too high. In rev-vdW-DF2, 29 differences between them of over 0.2 eV (0.87 on average) were 58% off, and 86% had the right sign. So rev-vdW-DF2 missed our pass mark (0.2 eV and 25%, with differences under 50% off and 85% right in sign). RPBE met it. Trends between faces are barely tested. No measured case had a halogen, a precursor or a large ligand, or was on Mo or a silicide.", "In all 26 whole reactions that were checked against tabulated enthalpies (of metal halides, carbonyls and RuO₄), all four methods put the way from the gaseous precursor to the film too far uphill, by a mean 1.6 to 1.9 eV a molecule (47% to 57% of the mean size). Their spread doesn't show this error, and how it's shared among the steps is unknown.", "That check is of clean faces. Among spectators only two values were checked, water's binding among O on Ru and CO's barrier to burning among O on Rh (with 0.44 of a layer, against the measured 0.5), and the mean absolute error was 0.18 eV (20% of the mean size) in rev-vdW-DF2, 0.33 (37%) in r²SCAN+rVV10, 0.18 (21%) in optB88-vdW and 0.27 (30%) in RPBE. These are too few for a pass.", "A lower arrangement may exist. A fragment that is no step's reactant has seldom had such a start.", "Of 161 random states and tops on covered faces, a search twice as long from another seed found one lower by over 0.1 eV for 29 (18%), by 1.12 eV at most, and only a higher one for 25. It found one for 1 of the 2 that had none.", "In 14 random cases with no spin in the narrower cells, VASP's r²SCAN+rVV10 gave the saddles' heights over their two ends within 0.008 eV of this program's on average (1.0% of their mean size), and 0.04 eV at worst."], "outcome": "The top is a saddle that was converged on DFT's forces, with a negative curvature along its mode. DFT relaxations from its two sides gave the structures before and after it. Those could stop at 0.05 eV/Å, so either may be a shelf and no true minimum.", "top_above_the_reactants_eV": {"covered": {"rev-vdW-DF2": 1.19, "r²SCAN+rVV10": 0.97, "optB88-vdW": 1.4, "RPBE": 1.95, "range": "0.98 eV, 71% of their mean size (0.43 eV without RPBE)"}, "clean": {"rev-vdW-DF2": 0.35, "r²SCAN+rVV10": 0.31, "optB88-vdW": 0.45, "RPBE": 0.53}}, "top_above_the_free_molecule_eV": {"covered": {"rev-vdW-DF2": 0.26, "r²SCAN+rVV10": -0.17, "optB88-vdW": 0.27, "RPBE": 2.33, "range": "2.50 eV, 330% of their mean size (0.44 eV without RPBE)", "signs": "differ"}, "clean": {"rev-vdW-DF2": -1.0, "r²SCAN+rVV10": -1.42, "optB88-vdW": -0.92, "RPBE": 1.04}}, "rise_of_the_top_from_the_clean_face_eV": {"rev-vdW-DF2": 1.26, "r²SCAN+rVV10": 1.25, "optB88-vdW": 1.18, "RPBE": 1.29, "range": "0.11 eV, 9% of their mean size (0.08 eV without RPBE)", "signs": "agree"}, "rates": {"about": "By transition-state theory, at kT/h over the highest in free energy of the top and the two sides, with no tunnelling, diffusion or count of equivalent paths. Where two fragments meet, a constant is per site, and is to be multiplied by both coverages. The adsorbate's atoms vibrate harmonically on a rigid slab, with imaginary modes and those under 50 cm⁻¹ raised to that, which understates the entropy of what is loosely bound. They leave out the layer's own vibrations and the entropy of its arrangements. The products apart have no energy here, so no rise to them is counted.", "°C": [200, 300, 400], "forward": {"rev-vdW-DF2_zero_point_change_to_the_top_eV": -0.21, "rev-vdW-DF2_prefactor_over_the_top_at_300_°C_per_s": "5.5e+12", "log10_rate_constant_per_s": {"rev-vdW-DF2": [2.3, 4.2, 5.5], "r²SCAN+rVV10": [4.5, 6.1, 7.1], "optB88-vdW": [0.0, 2.3, 4.0], "RPBE": [-5.9, -2.6, -0.2], "range": [10.4, 8.7, 7.3], "range_without_RPBE": [4.5, 3.8, 3.1]}}, "from_the_gas": {"about": "Of an ideal gas that is trapped at every collision, and then either leaves or takes this step, on 15 sites a nm². It assumes a free way to where the path begins, which may be a ready hole in the layer, so the real chance may be orders of magnitude lower.", "collisions_per_site_and_s_at_10_Pa": [5000.0, 4500.0, 4200.0], "log10_chance_per_collision_if_the_way_in_is_free": {"rev-vdW-DF2": [-6.3, -5.9, -5.6], "r²SCAN+rVV10": [-1.7, -2.1, -2.4], "optB88-vdW": [-6.4, -6.0, -5.7], "RPBE": [-28.3, -24.1, -21.1], "range": [26.6, 22.0, 18.7], "range_without_RPBE": [4.7, 3.9, 3.3]}}}, "in_rev-vdW-DF2": {"apart": {"Rh(MeCp)(chd)*": "no bond to the slab"}, "along_the_path": {"before": {"eV_against_the_top_on_the_structures_mesh": -0.59, "parting_C2–H4_Å": 1.11, "bonded": "no bond to the slab"}, "top": {"eV_against_the_top_on_the_structures_mesh": 0.0, "parting_C2–H4_Å": 1.42, "bonded": "C to 1 Rh (×3); H to 1 Rh"}, "after": {"eV_against_the_top_on_the_structures_mesh": -0.61, "parting_C2–H4_Å": 2.34, "bonded": "C to 1 Rh (×4); H to 3 Rh"}}, "at_the_top": {"bonds_to_the_slab_Å": {"C2–Rh(s)": [2.32], "H4–Rh(s)": [1.69], "C7–Rh(s)": [2.32], "C13–Rh(s)": [2.45]}, "own_bonds_Å": {"Rh1–C6": 2.26, "C2–C6": 1.47, "Rh1–C7": 2.39, "C6–C7": 1.46, "Rh1–C9": 2.3, "C7–C9": 1.45, "Rh1–C11": 2.18, "C9–C11": 1.44, "Rh1–C13": 2.27, "C6–C13": 1.45, "C11–C13": 1.45, "Rh1–C15": 2.12, "Rh1–C17": 2.11, "C15–C17": 1.44, "Rh1–C19": 2.15, "C17–C19": 1.43, "C19–C21": 1.51, "C21–C24": 1.54, "Rh1–C27": 2.17, "C15–C27": 1.43, "C24–C27": 1.51}, "bader_charge_e": -0.02, "bader_charges_e": {"Rh1": 0.43, "C2": -0.09, "C6": -0.08, "C7": -0.13, "C9": -0.11, "C11": -0.11, "C13": -0.15, "C15": -0.09, "C17": -0.09, "C19": -0.07, "C21": 0.06, "C24": 0.06, "C27": -0.08}, "work_function_eV": {"the_layer_alone": 3.68, "with_it": 3.16}, "wavenumbers_cm-1": "836i 27 34 43 58 70 72 101 113 134 170 223 251 263 299 305 335 354 374 435 444 478 512 551 572 592 627 707 745 769 778 792 802 814 822 835 836 861 879 884 905 968 982 992 998 1005 1035 1049 1052 1072 1105 1128 1164 1184 1211 1222 1246 1290 1300 1318 1329 1340 1389 1390 1404 1415 1416 1445 1448 1666 2886 2900 2943 2951 2965 3031 3036 3037 3074 3089 3096 3116 3128 3138", "to_the_nearest_spectators_Å": ["H4–N(l) 3.07", "H8–N(l) 3.36", "H14–N(l) 3.38"], "structure_Å": "Rh1 0.00 0.00 4.22; C2 -0.02 -2.61 2.24; H3 0.80 -3.01 2.85; H4 0.45 -3.51 1.24; H5 -0.98 -3.05 2.54; C6 -0.03 -1.14 2.26; C7 -1.21 -0.29 2.17; H8 -2.23 -0.64 2.34; C9 -0.77 1.08 2.34; H10 -1.42 1.95 2.43; C11 0.66 1.09 2.45; H12 1.29 1.97 2.51; C13 1.14 -0.27 2.28; H14 2.17 -0.61 2.38; C15 -0.86 -0.55 6.08; H16 -1.91 -0.81 6.14; C17 -0.43 0.82 6.12; H18 -1.14 1.64 6.22; C19 0.96 1.02 5.85; H20 1.29 2.04 5.66; C21 2.01 0.09 6.44; H22 2.95 0.22 5.89; H23 2.22 0.40 7.48; C24 1.55 -1.38 6.38; H25 2.25 -1.98 5.78; H26 1.56 -1.83 7.39; C27 0.16 -1.50 5.78; H28 -0.16 -2.51 5.54; Rh(s) -0.06 -2.59 -0.09; Rh(s) -1.39 -0.23 -0.14; Rh(s) 1.28 -0.23 -0.17; N(l) 2.54 -5.75 1.16; N(l) -4.04 -3.22 1.17; N(l) 3.93 -3.22 1.16"}}, "notes": ["Rh(MeCp)(chd)* is bound differently on the clean face (C to 1 Rh (×4)), so the two faces' values are of unlike states.", "In RPBE the reactant lies above the free molecule at this structure, so barriers and rates from that state mean little there."], "doubts": ["The barrier to getting through the layer from the gas has no estimate here, and may be what limits this step."], "run_times": ["a search for a fragment's layers with the learned potential PET-MAD (162 atoms): 2,649 s on 16 vCPUs (AMD EPYC).", "anneals by molecular dynamics, and relaxations with a learned potential, and not DFT (118 atoms): 111 s on one shared H100.", "relaxations with a learned potential, and not DFT (118 atoms): 1 s on one shared H100.", "rev-vdW-DF2 relaxation of a slab in our DFT code, 4 runs (118 atoms): 83 to 121 s each on 16 vCPUs (AMD EPYC).", "rev-vdW-DF2 single point on a slab in our DFT code, with a search for lower electronic states, 4 runs (118 to 146 atoms): 78 to 1,152 s each on 16 vCPUs (AMD EPYC).", "a search for a fragment's poses with the learned potential PET-MAD (128 atoms): 1,132 s on 16 vCPUs (AMD EPYC).", "a search for a step's saddles with the learned potential PET-MAD, 3 runs (128 to 146 atoms): 939 to 2,451 s each on 16 vCPUs (AMD EPYC).", "a search for a fragment's poses among spectators with the learned potential PET-MAD (146 atoms): 641 s on 16 vCPUs (Intel Xeon).", "rev-vdW-DF2 search for a saddle and its ends in our DFT code, with the learned potential PET-MAD choosing the steps, 2 runs (146 atoms): 2,373 to 3,510 s each on 16 vCPUs (AMD EPYC, Intel Xeon).", "r²SCAN+rVV10 single point on a slab in our DFT code, with a search for lower electronic states, 2 runs (118 to 146 atoms): 411 to 468 s each on 16 vCPUs (AMD EPYC).", "optB88-vdW single point on a slab in our DFT code, with a search for lower electronic states, 2 runs (118 to 146 atoms): 148 to 324 s each on 16 vCPUs (AMD EPYC, Intel Xeon).", "RPBE single point on a slab in our DFT code, with a search for lower electronic states, 2 runs (118 to 146 atoms): 111 to 116 s each on 16 vCPUs (AMD EPYC).", "rev-vdW-DF2 force constants of an adsorbate by finite differences in our DFT code, 5 runs (146 atoms): 1,345 to 2,899 s each on 16 vCPUs (AMD EPYC, Intel Xeon)."]}